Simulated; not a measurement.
{"formula": "K2Ti6O13", "space_group": "C2/m", "property": "relaxed structure and ground state", "method": {"name": "vdW-DF-cx", "program": "VASP 6.6.1", "in_general": "The crystal is relaxed with density functional theory in VASP, a plane-wave PAW code, using vdW-DF-cx, a nonlocal van der Waals functional, with spin. DFT starts from a learned potential's guess (PET-MAD or PET-OMat) where that lies near the starting structure, and from the starting structure too where the guess goes far. A few collinear magnetic orders are tried wherever a moment survives, and the relaxation keeps the starting symmetry unless such an order lowers it. All this is at 0 K, for perfectly ordered crystals, without zero-point energy, spin–orbit coupling or a Hubbard U. VASP gives the energies, forces and stresses, and our own optimiser moves the atoms and the cell, with the stress corrected for the finite cutoff."}, "structure": {"cell": {"a": 15.566, "b": 3.794, "c": 9.114, "beta": 99.66}, "sites": [["K", "4i", 0.454, 0, 0.2429], ["Ti", "4i", 0.1148, 0, 0.0978], ["Ti", "4i", 0.1709, 0, 0.438], ["Ti", "4i", 0.2326, 0, 0.7756], ["O", "2a", 0, 0, 0], ["O", "4i", 0.0769, 0, 0.2922], ["O", "4i", 0.1341, 0, 0.6171], ["O", "4i", 0.1684, 0, 0.9178], ["O", "4i", 0.2391, 0, 0.242], ["O", "4i", 0.297, 0, 0.5713], ["O", "4i", 0.3591, 0, 0.8859]], "relaxed_in": "vdW-DF-cx", "starting_structure": "a measured one from the Crystallography Open Database", "before_relaxation": {"space_group": "C2/m", "cell": {"a": 15.582, "b": 3.82, "c": 9.112, "beta": 99.76}, "sites": [["K", "4i", 0.454, 0, 0.2474], ["Ti", "4i", 0.1142, 0, 0.098], ["Ti", "4i", 0.1716, 0, 0.4386], ["Ti", "4i", 0.2325, 0, 0.7762], ["O", "2a", 0, 0, 0], ["O", "4i", 0.0764, 0, 0.291], ["O", "4i", 0.133, 0, 0.616], ["O", "4i", 0.1677, 0, 0.917], ["O", "4i", 0.237, 0, 0.237], ["O", "4i", 0.2964, 0, 0.572], ["O", "4i", 0.3591, 0, 0.891]]}}, "values": {"volume_Å3_per_atom": 12.63, "density_g_per_cm3": 3.59, "formation_energy_eV_per_atom": -3.063, "band_gap_eV": 2.89, "least_direct_gap_eV": 2.99, "magnetic_order": "none"}, "measured": ["Measured at an unlisted temperature: a = 15.582 Å, b = 3.820 Å, c = 9.112 Å and β = 99.76° (Cid-Dresdner and Buerger, Zeitschrift für Kristallographie 117, 411, 1962; COD 9008090). The relaxed volume is 0.7% smaller. In the measured cell, the relaxed fractional coordinates put every atom within 0.06 Å of its measured place."], "notes_on_the_results": {"notes": ["Relaxed K₂Ti₆O₁₃: space group C2/m, 21 atoms in the primitive cell, 12.63 Å³ per atom, 3.59 g/cm³", "Neighbours: K has 8 O at 2.68 to 3.09 Å [3 more O at 3.32 to 3.34 Å]. Ti1, Ti2 and Ti3 have 6 O at 1.76 to 2.26 Å [TiO₆ octahedron, uneven bonds, angles 78 to 109°]. O1 has 2 Ti at 1.86 Å (180° apart) and 4 K at 3.09 Å. O2 and O3 have 2 Ti at 1.80 to 1.96 Å (110° apart) and 2 K at 2.68 to 2.77 Å. O4 has 2 Ti at 1.76 and 1.96 Å (171° apart) and 2 K at 2.90 Å. O5 and O6 have 4 Ti at 1.96 to 2.26 Å. O7 has 3 Ti (2 at 1.94 and 1 at 2.06 Å). The shortest Ti–Ti distance is 3.07 Å, K–Ti 3.45 Å and K–K 3.79 Å.", "Formation energy: −3.063 eV per atom, from bcc K (space group Im-3m), ω-Ti (space group P6/mmm; vdW-DF-cx puts this form 14 meV per atom lower than hcp Ti) and O₂ molecules.", "Magnetism: no moments survive from a start with parallel spins.", "Band gap (vdW-DF-cx): 2.89 eV, indirect, from the zone-boundary point k = (0.5, 0.5, −0.5) to Γ. The least direct gap is 2.99 eV, at a point near k = (0.92, 0.36, 0). Here k is in the reciprocal axes of the conventional cell."]}, "run_times": {"this_calculation": ["VASP, vdW-DF-cx single point, 2 runs (21 atoms): 81 s (25 k-points, spin-polarised, light settings) and 2.6 min (80 k-points) on 32 vCPUs.", "The learned potential PET-OMat, finite-difference Hessian to precondition DFT's relaxation (21 atoms): 14 s on 4 vCPUs (Intel Xeon).", "VASP, vdW-DF-cx relaxation (21 atoms, 25 k-points, 3 steps): 3.0 min on 32 vCPUs (AMD EPYC).", "VASP, vdW-DF-cx single point with band energies (21 atoms, 36 k-points, bands at 133 k-points): 6.7 min on 32 vCPUs (AMD EPYC).", "Together these used 7.3 vCPU-hours."]}}